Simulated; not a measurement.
{"formula": "Eu2Mo3O12", "space_group": "C2/c", "property": "Bader charges", "method": {"name": "r²SCAN, with Bader's analysis of the density", "program": "our DFT code", "known_error": "In our tests on over 100 crystals, our DFT code's and VASP's mean charges of an element differed by 0.01 e in the median, and by about 0.3 e at most, in perchlorates, where our DFT code's match a calculation with all the electrons."}, "notes": ["Sites are numbered by element in the order of the structure's list, and are given only where an element's atoms differ by 0.05 e or more.", "A Bader charge is not an oxidation state: in a salt it's usually smaller, and in an alloy it also counts how the atoms share the space.", "Our own script averages the atoms' charges, and gives any maximum of the density on a bond between two like atoms of a non-metal or metalloid to those atoms.", "The remaining notes are on the crystal's structure and ground state.", "r²SCAN puts Eu's filled 4f levels too high, which narrows the gap of a compound of divalent Eu or closes it, and its volume can be 5% too small. It also binds trivalent Eu too weakly, by about 0.6 eV for each Eu atom beyond its usual error, in our test against measurement.", "Beside the open 4f shell of trivalent Ce, Eu or Yb, the gap in r²SCAN usually opens at the 4f levels, and was 4 to 8 times too narrow in our tests on five oxides.", "r²SCAN can choose the wrong magnetic order, or give one to a crystal that really has none."], "caution": "The crystal's structure or ground state is in some doubt; see the notes after the results.", "values": {"mean_charges_e": {"Eu": 2.23, "Mo": 2.77, "O": -1.06}, "charges_of_unlike_sites_e": {"O1": -1.14, "O2": -1.15, "O3": -1.04, "O4": -1.03, "O5": -1.03, "O6": -1.0}, "mean_basin_volumes_Å3": {"Eu": 14.7, "Mo": 9.8, "O": 14.6}}, "structure": {"cell": {"a": 7.437, "b": 11.438, "c": 11.746, "beta": 108.61}, "sites": [["Eu", "8f", 0.1704, 0.1261, 0.0886], ["Mo", "4e", 0, 0.8762, 0.25], ["Mo", "8f", 0.1628, 0.3755, 0.5748], ["O", "8f", 0.0131, 0.0436, 0.8853], ["O", "8f", 0.0562, 0.291, 0.9545], ["O", "8f", 0.1243, 0.2032, 0.4013], ["O", "8f", 0.1471, 0.4741, 0.457], ["O", "8f", 0.2021, 0.45, 0.7119], ["O", "8f", 0.1993, 0.2136, 0.7807]], "relaxed_in": "r²SCAN", "starting_structure": "a measured one from the Crystallography Open Database"}, "ground_state": {"method": "r²SCAN", "program": "our DFT code", "energy_above_hull_meV_per_atom": 0, "magnetic_order": "ferromagnetic", "kind_of_order_is_decided_in_this_method": false}, "notes_on_the_results": {"notes": ["The remaining notes are on the crystal's structure and ground state.", "Its Eu has a moment of about 6 μB, which marks it as trivalent, or nearly so. The real trivalent ion has no moment in its ground state, since its orbital moment, which is left out here, cancels its spin. r²SCAN also puts its one empty majority-spin 4f level at or just above the Fermi level, which closes any real gap or makes it far too narrow.", "The magnetic order is undecided, since the lowest states are too close to rank with confidence."]}, "run_times": {"this_property": ["Our DFT code, r²SCAN single point with Bader charges (34 atoms, 96 k-points, spin-polarised): 3.4 min on 16 vCPUs (AMD EPYC)."]}}